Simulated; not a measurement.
{"formula": "TaGeSi", "space_group": "P3_212", "property": "relaxed structure and formation energy", "method": {"name": "r²SCAN", "program": "dft", "known_error": "On alloys and other crystals with few anions or none in our tests, it missed measured formation enthalpies by 0.05 eV per atom and volumes by 1.5% on average. Its competing phases and elements may have used any of our builds. Put on one zero, their energies agreed within 0.13 meV per atom in nine of ten, but about one magnetic run in fifty ended in another state."}, "notes": ["A learned potential took the relaxation's first steps, and DFT finished it. No distortion of lower symmetry was looked for, except any that an order of spins or orbitals brings, so the crystal may be unstable against one.", "The values with spin–orbit coupling rest on a further run, with no atom moved. All the others leave it out.", "The hull is built from a list of measured and predicted phases of these elements, in the same method. Most of those were relaxed by a learned potential and then loosely by DFT, which in a few left the potential's cell as it was.", "In our tests the cohesive energies of 22 transition metals missed by 0.4 eV per atom on average, and a compound carries its elements' errors in proportion.", "The states at the Fermi level are averaged over about 0.1 eV.", "The formation energy is relative to bcc Ta, diamond Ge and diamond Si.", "Our list of phases has no other structure of this formula, so none was compared.", "The relaxed crystal is itself among the listed phases, one from the Materials Project."], "structure": {"cell": {"a": 4.873, "c": 6.654}, "sites": [["Ta", "3a", 0.1643, 0.8357, "2/3"], ["Ge", "3a", 0.5051, 0.4949, "2/3"], ["Si", "3a", 0.8271, 0.1729, "2/3"]], "relaxed_in": "r²SCAN", "before_relaxation": {"source": "a calculated one from the Materials Project", "space_group": "P3_212", "cell": {"a": 4.911, "c": 6.701}, "sites": [["Ta", "3a", 0.1648, 0.8352, "2/3"], ["Ge", "3a", 0.5052, 0.4948, "2/3"], ["Si", "3a", 0.829, 0.171, "2/3"]]}}, "values": {"formation_energy_eV_per_atom": -0.302, "energy_above_hull_meV_per_atom": 84, "cohesive_energy_eV_per_atom": 5.8, "band_gap_eV": 0.0, "states_at_fermi_level_per_eV_per_atom": 0.4, "unenhanced_sommerfeld_coefficient_mJ_per_K2_per_mol_of_atoms": 0.93, "density_g_per_cm3": 10.25, "volume_Å3_per_atom": 15.21, "magnetic_order": "none", "formation_energy_with_spin_orbit_eV_per_atom": -0.299, "band_gap_with_spin_orbit_eV": 0.0, "states_at_fermi_level_with_spin_orbit_per_eV_per_atom": 0.38, "dimensions_of_bonding": 3, "is_polar": false, "nearest_neighbours_Å": {"Ge–Si": 2.6, "Ta–Si": 2.64}, "neighbours": {"Ta": "5 Si (2 at 2.64, 2 at 2.80 and 1 at 2.85 Å), 5 Ge (2 at 2.64, 2 at 2.78 and 1 at 2.88 Å) and 4 Ta (2 at 3.27 and 2 at 3.32 Å)", "Ge": "5 Si (2 at 2.60, 1 at 2.72 and 2 at 2.86 Å) and 5 Ta (2 at 2.64, 2 at 2.78 and 1 at 2.88 Å)", "Si": "5 Ge (2 at 2.60, 1 at 2.72 and 2 at 2.86 Å) and 5 Ta (2 at 2.64, 2 at 2.80 and 1 at 2.85 Å)"}, "shortest_distances_of_other_pairs_Å": {"Si–Si": 3.23, "Ge–Ge": 3.24}, "lowest_mixture_of_other_formulas": [{"formula": "Ta5Si3", "space_group": "I4/mcm", "share_of_atoms": 0.381, "formation_energy_eV_per_atom": -0.669, "structure_is_from": "the Materials Project"}, {"formula": "Ge", "share_of_atoms": 0.333}, {"formula": "TaSi2", "space_group": "P6_422", "share_of_atoms": 0.286, "formation_energy_eV_per_atom": -0.46, "structure_is_from": "the Materials Project"}], "energy_above_that_mixture_meV_per_atom": 84}, "measured": ["Measured on TaGeSi (phase not stated): band gap 0 eV (metallic, no gap)."], "notes_on_the_results": {"notes": ["No lower state came from starting with parallel or opposed spins."]}, "run_times": {"relaxation_and_ground_state": ["The learned potential PET-MAD, first guess at the structure, which DFT may not use (9 atoms): 13 s on 4 vCPUs (AMD EPYC).", "r²SCAN single point, 11 runs: from 9 s (9 atoms, 324 k-points, light settings) to 65 s (9 atoms, 648 k-points) on 4 vCPUs, summing to 4.0 min.", "r²SCAN single point, 2 runs (spin-polarised, light settings): 8 s (9 atoms, 294 k-points) and 18 s (18 atoms, 162 k-points) on 16 vCPUs (AMD EPYC).", "r²SCAN relaxation, 2 runs (9 atoms): 14 s (294 k-points, 6 steps) and 18 s (648 k-points, 4 steps) on 4 vCPUs (Intel Xeon 6975P-C).", "r²SCAN single point with band energies (9 atoms, 384 k-points, bands at 185 k-points): 26 s on 4 vCPUs (Intel Xeon 6975P-C).", "r²SCAN single point with density of states (9 atoms, 180 k-points, 1,440-point k-mesh for the density of states): 22 s on 4 vCPUs (Intel Xeon 6975P-C).", "r²SCAN+SOC single point with density of states (9 atoms, 180 k-points, 1,440-point k-mesh for the density of states): 1.8 min on 4 vCPUs (Intel Xeon Platinum 8375C).", "Together these used 36 vCPU-minutes."]}}